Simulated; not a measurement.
{"formula": "K3La2PrO6", "space_group": "C2/m", "property": "effective masses", "method": {"name": "r²SCAN without spin–orbit coupling or phonons, as the bare bands' conductivity masses, averaged over each edge's carriers at 300 K", "program": "Our DFT code and BoltzTraP2 26.3.1"}, "notes": ["A carrier's mass is the harmonic mean over directions.", "The distance to the next band is the least at one k-point, among the states within 0.1 eV of the edge.", "Real 4f levels, which are left out, can lie within the gap, and then take the place of a band edge.", "Coordinates of k are in the reciprocal axes of the conventional cell.", "The remaining notes are on the crystal's structure and ground state.", "Pr is calculated as trivalent, with its 4f electrons held in the core, so their moment and levels are left out. Its PAW file is pslibrary's, regenerated with an added f projector that was set by agreement with VASP.", "Pr's filled 4f level can really lie above the anions' bands, and narrow the gap greatly.", "The gap in r²SCAN is usually too narrow, unless a real 4f level lies inside it."], "caution": "Some of these results are doubtful; see the notes after them.", "structure": {"cell": {"a": 6.405, "b": 11.093, "c": 6.586, "beta": 108.91}, "sites": [["K", "2a", 0, 0, 0], ["K", "4g", 0, 0.3336, 0], ["La", "4h", 0, 0.1667, 0.5], ["Pr", "2d", 0, 0.5, 0.5], ["O", "4i", 0.2331, 0, 0.6939], ["O", "8j", 0.2304, 0.3343, 0.694]], "relaxed_in": "r²SCAN", "starting_structure": "a calculated one from the Alexandria database"}, "values": {"electron_mass_mₑ": 0.81, "electron_masses_by_direction_mₑ": {"normal to the ab plane": 0.7, "along a": 0.88, "along b": 0.88}, "electron_density_of_states_mass_mₑ": 1.8, "effective_density_of_conduction_states_at_300_K_per_cm3": 5.9e+19, "conduction_bottom_at": "zone-boundary point k = (0.5, 0.5, −0.5)", "distance_to_the_next_conduction_band_eV": 0.43, "hole_mass_mₑ": 3.8, "hole_masses_by_direction_mₑ": {"at 3° from a": 2.6, "along b": 2.8, "at 3° from the normal to the ab plane": 16}, "hole_density_of_states_mass_mₑ": 10, "effective_density_of_valence_states_at_300_K_per_cm3": 8.2e+20, "valence_top_at": "near k = (0.05, 0, 0.26)", "distance_to_the_next_valence_band_eV": 0.0}, "ground_state": {"method": "r²SCAN", "program": "our DFT code", "energy_above_hull_meV_per_atom": 0, "magnetic_order_without_4f_moments": "none"}, "notes_on_the_results": {"notes": ["The valence band comes within 0.02 eV of its top at the zone-boundary point k = (0.5, 0.5, −0.5) too."], "on_the_method": {"known_error": "We have no test on bands as narrow as its holes', whose masses depend strongly on the functional, and whose real carriers often hop as small polarons."}}, "run_times": {"this_property": ["Our DFT code, r²SCAN single point with band energies, 2 runs (12 atoms, 36 k-points): 10 s (bands at 1 k-point) and 21 s (bands at 77 k-points) on 4 vCPUs (Intel Xeon).", "Our DFT code, r²SCAN single point with band energies, 4 runs (12 atoms, 36 k-points): from 10 s (bands at 320 k-points) to 17 s (bands at 261 k-points) on 16 vCPUs, summing to 55 s.", "BoltzTraP2, band interpolation and Boltzmann transport (12 atoms, 9 bands, 582 irreducible k-points): 14 s on 4 vCPUs (AMD EPYC).", "Together these used 18 vCPU-minutes."]}}